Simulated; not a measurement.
{"formula": "Ca2MnZrO6", "space_group": "P2_1/c", "property": "altermagnetism and spin splitting", "method": {"name": "r²SCAN+U (U = 1.7 eV on Mn)", "program": "dft", "known_error": "Its classing of a given order agreed with a second analysis for all 137 antiferromagnets in our tests, and r²SCAN overstated the largest splitting by 40% in the one metal that we set against photoemission (Yang et al., arXiv:2405.12575)."}, "notes": ["These values belong to the calculated collinear order, which may well not be the real one, and another order would have others.", "A mean splitting is over a k-mesh with points where symmetry allows no splitting, which in our tests made it typically 5% too low, and can hide most of a small one.", "The remaining notes are on the crystal's structure and ground state.", "In our tests on oxides, the gap in r²SCAN with a U missed measured ones by 0.5 eV on average, and was about as often too wide as too narrow.", "r²SCAN+U can choose the wrong magnetic order, or give one to a crystal that really has none."], "caution": "Some of these results are doubtful; see the notes after them.", "structure": {"cell": {"a": 5.425, "b": 5.532, "c": 9.414, "beta": 124.82}, "sites": [["Ca", "4e", 0.2381, 0.0454, 0.749], ["Mn", "2a", 0, 0, 0], ["Zr", "2d", 0.5, 0, 0.5], ["O", "4e", 0.1495, 0.2181, 0.4552], ["O", "4e", 0.2372, 0.6978, 0.4557], ["O", "4e", 0.3231, 0.0241, 0.2384]], "relaxed_in": "r²SCAN+U (U = 1.7 eV on Mn)", "starting_structure": "a calculated one from the Alexandria database"}, "values": {"is_altermagnet": true, "largest_spin_moment_within_a_sphere_μB": 2.6, "wave_type": "d", "mean_splitting_in_the_top_1_eV_of_filled_states_eV": 0.022, "mean_splitting_in_the_bottom_1_eV_of_empty_states_eV": 0.017, "largest_splitting_in_those_filled_states_eV": 0.195, "is_clearly_below_other_sorts_of_order": false, "best_other_order_less_best_altermagnet_meV_per_magnetic_atom": 0.1}, "ground_state": {"method": "r²SCAN+U", "program": "dft", "energy_above_hull_meV_per_atom": 3, "magnetic_order": "antiferromagnetic"}, "notes_on_the_results": {"notes": ["In the calculated order, spins are parallel out to 5.43 Å, and opposed in all of the Mn–Mn pairs at 5.46 Å and in all at 5.48 Å. The real crystal's pattern can be another.", "It is an altermagnet, of d-wave type. No translation or inversion takes one spin's atoms to the other's, but a twofold screw rotation does. So the two spins' bands are split, with a sign that changes across two surfaces through Γ. Of the orders that were searched, the best that isn't an altermagnet lies within 0.5 meV per Mn of it, which is too close to rank. That compares the best order of each sort on the structure and k-points of the search's rougher runs, and so leaves out what each gains by relaxing. The two oppose about the same shares of the near pairs of spins, so a list of orders by those shares may show them as one. An order that alternates from cell to cell is no altermagnet. For each of the 7 distinct ways to double the cell, the one that is most like this order was also run, with no atom moved from this order's own relaxed structure. The lowest of those, which alternates across the (110) planes, lies within 0.5 meV per Mn of it, which is too close to rank. The energy that is given for the best other order counts the lowest of the doubled cells too.", "The splittings leave out spin–orbit coupling, and are between each band and the same band of the other spin at its k-point. The largest splitting found in the top 1 eV of the filled states is 0.19 eV, between −1.12 and −0.93 eV from the valence top, at a point near k = (0.1, 0.14, −0.23). Bands are paired in order of energy, which understates a splitting where they cross. Here k is in the reciprocal axes of the conventional cell.", "The remaining notes are on the crystal's structure and ground state.", "In rougher runs, whose k-points may differ, another magnetic order has nearly the lowest one's energy, and a gap in r²SCAN+U that is about 0.3 eV wider."]}, "run_times": {"this_property": ["r²SCAN+U single point, 8 runs (spin-polarised): from 21 s (20 atoms, 96 k-points) to 64 s (40 atoms, 48 k-points) on 16 vCPUs (AMD EPYC), summing to 5.3 min."]}}